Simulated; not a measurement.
{"formula": "NaBrO3", "space_group": "P2_13", "property": "sound speeds, the Debye temperature, and rough estimates of the thermal conductivity", "method": {"name": "Christoffel's equation for sound, starting from the crystal as relaxed in revTPSS", "program": "VASP 6.6.1", "run_in": "revTPSS", "by_quantity": ["Debye temperature, longitudinal speed of sound, transverse speed of sound: revTPSS, from the elastic constants"], "in_general": "The elastic constants, from strained cells in the ground state's own method, give the speeds and the Debye temperature. Cahill's model gives the conductivity of a glass, and Slack's formula a rough one for the crystal, with no scattering calculated and the anharmonicity guessed from Poisson's ratio. In our test on 51 measured crystals, with r²SCAN's elastic constants, Slack's was typically off by a factor of 2.6, either way. The ground state's own program gives the stresses. Our own scripts fit the elastic constants to them, and apply the published formulas."}, "structure": {"cell": {"a": 6.779}, "sites": [["Na", "4a", 0.0764, 0.0764, 0.0764], ["Br", "4a", 0.4058, 0.4058, 0.4058], ["O", "12b", 0.008, 0.2136, 0.4024]], "relaxed_in": "revTPSS", "starting_structure": "a measured one from the Crystallography Open Database"}, "values": {"longitudinal_sound_speed_of_a_polycrystal_in_km/s": 3.76, "shear_sound_speed_of_a_polycrystal_in_km/s": 2.22, "Debye_mean_of_the_sound_speeds_in_km/s": 2.46, "highest_sound_speed_in_any_direction_in_km/s": 3.89, "lowest_sound_speed_in_any_direction_in_km/s": 2.13, "acoustic_impedance_of_a_polycrystal_in_MRayl": 12.1, "Debye_temperature_from_the_elastic_constants_in_K": 293, "least_lattice_thermal_conductivity_at_300_K_by_Cahill's_model_in_W/(m_K)": 0.69, "lattice_thermal_conductivity_at_300_K_by_Slack's_formula_in_W/(m_K)": 1.4}, "notes_on_the_results": {"notes": ["Sound, from the elastic constants by VASP's revTPSS: in a polycrystal 3.76 km/s lengthwise and 2.22 in shear, from a bulk modulus of 24.4 GPa, a shear modulus of 15.9 GPa and a density of 3.22 g/cm³. Its acoustic impedance is 12.1 MRayl.", "The three waves' speeds in km/s are 3.89, 2.13 and 2.13 along a. Over all directions they range from 2.13 to 3.89.", "Debye temperature: 293 K, from a mean speed of 2.46 km/s, which is over the single crystal's directions and weights the slowest waves most.", "Cahill's model gives 0.69 W/(m K) at 300 K for the conductivity that its lattice would have as a glass, which is roughly the least that it could have.", "Slack's formula gives 1.4 W/(m K) at 300 K, for 20 atoms in the primitive cell and a Grüneisen parameter of 1.42, which is only guessed from Poisson's ratio, 0.23. No scattering of phonons was calculated."]}, "run_times": {"this_calculation": ["The learned potential PET-OMat, finite-difference Hessian to precondition DFT's relaxation, 3 runs (20 atoms): 10 to 15 s each on 4 vCPUs (AMD EPYC), summing to 40 s.", "VASP, revTPSS relaxation in a fixed cell for the elastic constants, 3 runs (20 atoms, 54 k-points): from 2.4 min (2 steps) to 7.0 min (4 steps) on 16 vCPUs, summing to 16 min.", "Together these used 4.4 vCPU-hours."]}}